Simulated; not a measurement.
{"reaction": "Ag(OEt) → Ag(OH) + C2H4", "what": "Loss of an alkene from OEt in ethoxosilver, in the gas", "ligands": {"OEt": "ethoxo", "OH": "hydroxo"}, "about": "Each species is calculated as one uncharged molecule in vacuum, in its lowest form found, whatever its form in a real solid, liquid or vapour. Molecules are chosen to fill series, and some have never been made.", "series": ["Loss of an alkene from OEt in M(OEt), in the gas", "Loss of an alkene from X in AgX, in the gas"], "method": {"program": "The DFT code, in Gaussian basis sets, with all electrons and scalar relativity (X2C).", "structures": "Shapes, conformers and spins were searched with the learned potential OrbMol-v2. The lowest few of each spin were then relaxed in PBE0-D3(BJ), which also gave the harmonic vibrations. That used x2c-TZVPPall on C and H, and the energies' basis on other atoms.", "energies": "Single points on those structures, each with a search for lower electronic states, in x2c-TZVPPall (quadruple zeta from K on) with added diffuse functions, and with no counterpoise correction. Open shells are unrestricted, and so is a singlet where that lowers it. Each species has the spin that is lowest in ωB97M-V, which is the main method. ωB97M(2) is a double hybrid. Its second-order term can fail badly for a partly filled d shell, above all in the first row.", "CCSD(T)": "On restricted Hartree–Fock orbitals, in x2c-TZVPPall, plus MP2's change on going to x2c-QZVPPall with added diffuse functions. Hf to Hg instead have cc-pwCVTZ-PP and cc-pwCVQZ-PP, with core potentials. The valence is correlated, with any shells just under it, and the rest is frozen. It isn't extrapolated to a complete basis.", "thermal_terms": "An ideal gas at 1 bar, of rigid rotors with PBE0-D3(BJ)'s unscaled harmonic vibrations. The entropy of modes under about 100 cm⁻¹ is damped by Grimme's formula. Only one conformer counts, so entropies and free energies of floppy molecules are rough. All the methods share these terms, and the spin–orbit shift.", "charges_and_bond_orders": "Intrinsic charges and spin populations come from the DFT code's own form of intrinsic atomic orbitals, and bond orders are Wiberg–Mayer indices in similar orbitals.", "spin_orbit_coupling": "Its shift is that of self-consistent two-component PBE0, in a triple-zeta basis with spin–orbit core potentials on heavy atoms. A light degenerate radical has its first-order lowering instead, and a free F, Cl or Br atom has its hydride's shift plus that lowering (an atom's from the DFT code's built-in PBE atom)."}, "check_against_measurements": "This kind of step is unchecked, as the check had no such case. On 16 measured enthalpies of reductive elimination (of H2, CH4, SiH4 or a halogen, mostly from groups 13 and 14), ωB97M-V is off by a mean of 11 kJ/mol (3.7%), and passes the marks that were set beforehand.", "check_of_the_search": "Of 139 random reactions that were searched again, with 2.5 times the effort and other random starts, 0 of 263 species and 2 of 32 saddles came out over 4 kJ/mol lower. The largest fall in a barrier was 41 kJ/mol (13%). The reaction enthalpies moved by a mean of 0.1 kJ/mol (0.04%). That leaves out 1 whose repeat hadn't ended.", "doubts": ["Some of these results are doubtful; see the notes after them."], "products_less_reactants": {"enthalpy_at_298_K_kJ_per_mol": {"ωB97M-V": 54.1, "PBE0-D3(BJ)": 70.9, "r²SCAN-D4": 68.5, "ωB97M(2)": 55.8, "CCSD(T)": 52.1}, "agreement": "The 5 values agree on its sign. They span 19 kJ/mol, or 35% of ωB97M-V's.", "its_parts_kJ_per_mol": {"ωB97M-V electronic energy": 64.3, "spin–orbit shift": 0.1, "PBE0-D3(BJ) zero-point energy": -14.7, "heating to 298 K": 4.3}, "PBE0-D3(BJ)_entropy_at_298_K_J_per_mol_K": 145, "ωB97M-V_Gibbs_energy_at_1_bar_kJ_per_mol": {"298 K": 11, "500 K": -20, "700 K": -50}, "D3(BJ)_dispersion's_part_of_PBE0's_value_kJ_per_mol": 7.2}, "barrier": {"path": "One step, in the reactant's spin, in which a hydrogen moves from the alkyl group's second carbon to the ligand's donor atom, whose bond to that group breaks. No other mechanism was searched, and one may be faster.", "search": "It's the lowest found in 16 tries with the learned potential OrbMol-v2, refined in ωB97M-V. It was followed downhill to both sides in ωB97M-V too.", "check_against_measurements": "This kind of step is unchecked, as the check had no such case. A check on 9 measured activation energies (of β-hydride elimination from alkyls of B, Al and Ga, and of the decay of SiH4, Si2H6 and GeH4) missed its marks, as only 5 gave a saddle in PBE0. With ωB97M-V added for such saddles, 9 of the same cases give one, and ωB97M-V is off by a mean of 10 kJ/mol (6.3%), and most on Si2H6, whose saddle lies under its products. Its changes between like molecules are 83% off, and too few are clear for a verdict.", "notes": ["PBE0-D3(BJ) gave no saddle here that could be followed down to both sides, so for this barrier the structures and vibrations of the saddle and the reactants are ωB97M-V's."], "from_the_separate_reactants_to_the_saddle_without_tunnelling": {"enthalpy_at_298_K_kJ_per_mol": {"ωB97M-V": 211.4, "PBE0-D3(BJ)": 184.5, "r²SCAN-D4": 174.8, "ωB97M(2)": 209.4, "CCSD(T)": 197.2}, "agreement": "The 5 values agree on its sign. They span 37 kJ/mol, or 17% of ωB97M-V's.", "its_parts_kJ_per_mol": {"ωB97M-V electronic energy": 228.3, "spin–orbit shift": 0.1, "ωB97M-V zero-point energy": -17.4, "heating to 298 K": 0.3}, "ωB97M-V_entropy_at_298_K_J_per_mol_K": -4, "ωB97M-V_Gibbs_energy_at_1_bar_kJ_per_mol": {"298 K": 213, "500 K": 214, "700 K": 215}, "D3(BJ)_dispersion's_part_of_PBE0's_value_kJ_per_mol": 0.7}, "saddle_in_ωB97M-V_with_PBE0's_charges_and_orders": {"imaginary_wavenumber_cm⁻¹": 1302, "breaking": [{"bond": "C–H", "length_Å": 1.607, "order": 0.29}, {"bond": "O–C", "length_Å": 1.523, "order": 0.82}], "forming": [{"bond": "O–H", "length_Å": 1.118, "order": 0.54}], "moving_hydrogen's_intrinsic_charge_e": 0.33, "centre's_intrinsic_charge_e": 0.39, "atoms_Å": "Ag 0.000 0.000 0.000; C -1.219 -3.670 -1.885; C -1.711 -2.542 -1.094; O -0.386 -1.800 -0.976; H -1.132 -4.630 -1.392; H -1.508 -3.717 -2.928; H -0.006 -2.660 -1.581; H -2.412 -1.870 -1.588; H -2.044 -2.767 -0.081"}}, "rates": {"method": "Transition-state theory for this one path, with no tunnelling or recrossing. It's capped where the step or its reverse would outrun the collisions of hard spheres 5 Å across. It's the forward rate alone, in the high-pressure limit, so a small molecule at a reactor's pressure can be far slower, and a surface far faster. The rates aren't checked against measurements, and an error of 10 kJ/mol changes one 8-fold at 300 °C. The methods share their entropies, whose error can be tenfold too, and isn't in the spread.", "200 °C": {"log10_of_the_rate_per_s": {"ωB97M-V": -10.6, "PBE0-D3(BJ)": -7.6, "r²SCAN-D4": -6.5, "ωB97M(2)": -10.4, "CCSD(T)": -9.0}, "spread_across_methods_in_powers_of_ten": 4.0, "in_ωB97M-V": {"set_by": "the saddle", "ΔH_kJ_per_mol": 212, "log10_of_the_prefactor_of_exp(−ΔH/RT)_per_s": 12.8}}, "300 °C": {"log10_of_the_rate_per_s": {"ωB97M-V": -6.4, "PBE0-D3(BJ)": -4.0, "r²SCAN-D4": -3.1, "ωB97M(2)": -6.2, "CCSD(T)": -5.1}, "spread_across_methods_in_powers_of_ten": 3.3, "in_ωB97M-V": {"set_by": "the saddle", "ΔH_kJ_per_mol": 212, "log10_of_the_prefactor_of_exp(−ΔH/RT)_per_s": 12.9}}, "400 °C": {"log10_of_the_rate_per_s": {"ωB97M-V": -3.5, "PBE0-D3(BJ)": -1.4, "r²SCAN-D4": -0.7, "ωB97M(2)": -3.3, "CCSD(T)": -2.4}, "spread_across_methods_in_powers_of_ten": 2.8, "in_ωB97M-V": {"set_by": "the saddle", "ΔH_kJ_per_mol": 212, "log10_of_the_prefactor_of_exp(−ΔH/RT)_per_s": 13.0}}}, "species": [{"species": "Ag(OEt)", "name": "ethoxosilver", "formula": "C2H5AgO", "spin": "singlet", "spins_tried": ["singlet", "triplet"], "starts_relaxed": {"by the learned potential": 30, "by DFT, until clearly higher": 3}, "in_PBE0-D3(BJ)": {"bonds_to_the_centre": [{"ligand": "OEt", "count": 1, "distances_Å": {"Ag–O": 2.028}, "bond_order": 0.65, "relaxed_force_constant_N_per_m": 192, "ligand's_intrinsic_charge_e": -0.59}], "centre's_charge_e": {"intrinsic": 0.59, "Bader": 0.55}, "dipole_moment_D": 3.96, "highest_filled_level_eV": -6.21, "orbital_gap_eV": 3.5, "zero_point_energy_kJ_per_mol": 179.8, "entropy_at_298_K_J_per_mol_K": 328, "strongest_harmonic_infrared_bands_[cm⁻¹,km/mol]": [[1140, 35], [1164, 75], [1383, 35], [2933, 130], [3080, 58]], "atoms_Å": "Ag 0.000 0.000 0.000; C -0.163 -3.086 0.965; C 0.218 -2.100 2.055; O 0.827 -0.944 1.593; H -0.914 -2.639 0.301; H 0.711 -3.346 0.363; H -0.589 -4.004 1.379; H -0.675 -1.881 2.664; H 0.936 -2.596 2.729"}}, {"species": "Ag(OH)", "name": "hydroxosilver", "formula": "HAgO", "spin": "singlet", "spins_tried": ["singlet", "triplet"], "starts_relaxed": {"by the learned potential": 14, "by DFT, until clearly higher": 6}, "in_PBE0-D3(BJ)": {"bonds_to_the_centre": [{"ligand": "OH", "count": 1, "distances_Å": {"Ag–O": 2.013}, "bond_order": 0.71, "relaxed_force_constant_N_per_m": 216, "ligand's_intrinsic_charge_e": -0.61}], "centre's_charge_e": {"intrinsic": 0.61, "Bader": 0.56}, "dipole_moment_D": 4.46, "highest_filled_level_eV": -6.87, "orbital_gap_eV": 4.12, "zero_point_energy_kJ_per_mol": 30.9, "entropy_at_298_K_J_per_mol_K": 254, "strongest_harmonic_infrared_bands_[cm⁻¹,km/mol]": [[507, 38], [779, 59], [3886, 35]], "atoms_Å": "Ag 0.000 0.000 0.000; O -0.046 -1.479 1.364; H -0.371 -1.119 2.192"}}, {"species": "C2H4", "name": "ethylene", "formula": "C2H4", "smiles": "C=C", "spin": "singlet"}], "notes_on_the_results": {"doubts": ["The DFT code warned of the saddle in ωB97M-V (changed spin), so that method's value is less sure.", "The DFT code warned of the saddle in ωB97M(2) (changed spin), so that method's value is less sure.", "The DFT code warned of the saddle in r²SCAN-D4 (changed spin, unstable start), so that method's value is less sure."]}, "run_times": ["search over shapes, conformers and spins, with the learned potential OrbMol-v2, 3 runs (3 to 9 atoms): 14 to 20 s each on 4 vCPUs (AMD EPYC).", "PBE0-D3(BJ) relaxations and vibrations, in the DFT code, 3 runs (3 to 9 atoms): 10 to 192 s each on 4 vCPUs (AMD EPYC).", "single points in four functionals, with PBE0's charges and bond orders, in the DFT code, 5 runs (3 to 9 atoms): 17 to 197 s each on 4 vCPUs (AMD EPYC).", "PBE0 single points without and with spin–orbit coupling, in the DFT code, 5 runs (3 to 9 atoms): 3 to 71 s each on 4 vCPUs (AMD EPYC).", "CCSD(T) in a triple-zeta basis, and MP2 in a quadruple-zeta one, in the DFT code, 3 runs (9 atoms): 34 to 54 s each on 8 vCPUs (AMD EPYC).", "CCSD(T) in a triple-zeta basis, and MP2 in a quadruple-zeta one, in the DFT code, 2 runs (3 to 6 atoms): 5 to 9 s each on 4 vCPUs (AMD EPYC).", "search for the saddle point, with the learned potential OrbMol-v2 (9 atoms): 122 s on 4 vCPUs (AMD EPYC).", "PBE0-D3(BJ) saddle search and vibrations, in the DFT code (9 atoms): 333 s on 4 vCPUs (AMD EPYC).", "ωB97M-V saddle search, relaxations and vibrations, in the DFT code (9 atoms): 703 s on 8 vCPUs (AMD EPYC)."]}